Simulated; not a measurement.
{"formula": "K2BaMo2O8", "space_group": "R-3m", "property": "orbital make-up of the electronic states", "method": {"name": "r²SCAN, with Löwdin's projections of the states", "program": "our DFT code", "known_error": "In our tests on 61 crystals, our DFT code and VASP agreed within 0.05 eV on a centre and 1 point on a share nine times in ten, but another choice of orbitals often changes a share by 10 to 60% of itself, and typically moves a centre by 0.1 eV, or by 0.3 for an early metal's d and 0.7 for a metal's p."}, "notes": ["Our DFT code projects the states on free atoms' orbitals, made orthogonal by Löwdin's method, and our own script averages over energy, so counts and shares are approximate.", "A shell's centre is the mean energy of the middle 80% of its filled states, over all its element's atoms, and its marks are the means around their 10% and 90% points. Its count includes its share of the bonds, so a formally empty shell has one too.", "What a shell has below the lowest energy that is counted, as in the 2s bands of N, O and F, is left out, so its count can be short.", "Energies are from the valence-band top, and states are counted down to −12 eV, or −17 for K 3p and Ba 5p. A shell may have gaps between its marks, so its centre is a mean and needn't be a level. Weight in a distant band can pull a mark far out, and the centre too.", "The shares of the highest filled and the lowest empty state are means over any states that are degenerate with them. Those within 0.3 eV can differ, since a flatter band nearby can outweigh that state.", "The rest of the states lies in shells that aren't named, such as most elements' outer s, or in no orbital, as between the atoms. Most metals' empty p shells aren't projected on, so their neighbours' counts and shares take in part of that weight.", "The empty d shell of Ba is projected on for the shares, and not for the counts.", "The d shell of Ba is wide enough to take in part of the neighbours' states, so its weight in the filled states can be too high.", "These states are calculated without spin–orbit coupling, which would split Ba 5p.", "The remaining notes are on the crystal's structure and ground state.", "In a wide-gap oxide of Ti, V, Nb, Ta, Mo or W, the gap in r²SCAN is typically 0 to 15% below the measured edge of absorption, by our tests."], "structure": {"cell": {"a": 5.999, "c": 21.411}, "sites": [["K", "6c", 0, 0, 0.1963], ["Ba", "3a", 0, 0, 0], ["Mo", "6c", 0, 0, 0.4041], ["O", "6c", 0, 0, 0.3217], ["O", "18h", 0.1613, 0.8387, 0.5694]], "relaxed_in": "r²SCAN", "starting_structure": "a calculated one from the Materials Cloud three-dimensional crystals database, as copied in the data set Massive Atomic Diversity"}, "values": {"filled_shells": {"K 3p": {"electrons_per_atom": 6.0, "centre_eV": -10.61, "lower_mark_eV": -10.8, "upper_mark_eV": -10.5}, "Ba 5p": {"electrons_per_atom": 6.0, "centre_eV": -9.83, "lower_mark_eV": -9.9, "upper_mark_eV": -9.0}, "Mo 4d": {"electrons_per_atom": 3.5, "centre_eV": -3.09, "lower_mark_eV": -3.5, "upper_mark_eV": -2.8}, "O 2p": {"electrons_per_atom": 4.9, "centre_eV": -1.39, "lower_mark_eV": -3.3, "upper_mark_eV": -0.2}}, "shares_within_0.3_eV_of_the_valence_band_top_percent": {"O 2p": 98, "the rest": 2}, "shares_within_0.3_eV_of_the_conduction_band_bottom_percent": {"Mo 4d": 55, "O 2p": 36, "Ba 5d": 2, "the rest": 7}, "shares_of_the_highest_filled_state_percent": {"O 2p": 99, "the rest": 1}, "shares_of_the_lowest_empty_state_percent": {"Mo 4d": 54, "O 2p": 31, "Ba 5d": 2, "the rest": 12}}, "ground_state": {"method": "r²SCAN", "program": "our DFT code", "energy_above_hull_meV_per_atom": 0, "magnetic_order": "none"}, "notes_on_the_results": {"notes": ["The highest energy at which K 3p holds most of the states is −10.48 eV, and the next band begins 0.50 eV above that. The highest energy at which Ba 5p holds most of the states is −9.58 eV, and the next band begins 5.90 eV above that."]}, "run_times": {"this_property": ["Our DFT code, r²SCAN single point with density of states, 2 runs (13 atoms, 5×5×5 k-mesh, 11×11×11 k-mesh for the density of states): 14 to 16 s each on 16 vCPUs (AMD EPYC).", "Of these, the runs added for the analysis of the shells (methods run: r²SCAN) used 3.7 vCPU-minutes.", "Of these, the runs added for the analysis of the band edges (methods run: r²SCAN) used 4.3 vCPU-minutes.", "A calculation may also rest on runs that weren't added for it."]}}